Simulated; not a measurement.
{"formula": "NiIr3", "space_group": "C2/m", "property": "plasma frequency and Fermi velocity", "method": {"name": "r²SCAN", "program": "The DFT code and BoltzTraP2 26.3.1", "known_error": "In our tests on 28 metals, its plasma frequencies missed the measured ones by 13% in the median and were mostly too high, most of all in the magnets Fe and FeSn, at 1.7 and 2.6 times the measured."}, "notes": ["BoltzTraP2 interpolated the bands from 1031 irreducible k-points. The sums over the Fermi surface are at 300 K, without spin–orbit coupling. The plasma frequency is Drude's, unscreened. All electrons are taken to have one mean free path λ, which isn't calculated. Correlations that make electrons heavier are left out.", "These are the figures of the magnetic order that is given, and can change much with that order.", "The remaining notes are on the crystal's structure and ground state.", "r²SCAN can give a metal moments that are too large, or that the real one lacks, and can choose the wrong order."], "structure": {"cell": {"a": 8.807, "b": 2.696, "c": 4.607, "beta": 100.17}, "sites": [["Ni", "2a", 0, 0, 0], ["Ir", "2d", 0, 0.5, 0.5], ["Ir", "4i", 0.2496, 0, 0.7536]], "relaxed_in": "r²SCAN", "starting_structure": "a calculated one from the Alexandria database"}, "values": {"plasma_frequency_eV": 6.24, "rms_fermi_velocity_1e5_m_per_s": 4.67, "resistivity_times_mean_free_path_1e-16_ohm_m2": 6.65, "lowest_plasma_frequency_eV": 4.06, "highest_plasma_frequency_eV": 7.38, "resistivity_times_mean_free_path_along_best_axis_1e-16_ohm_m2": 4.98, "resistivity_times_mean_free_path_along_worst_axis_1e-16_ohm_m2": 12.8, "spin_polarisation_of_current_percent": -3}, "ground_state": {"method": "r²SCAN", "program": "dft", "energy_above_hull_meV_per_atom": 18, "magnetic_order": "ferromagnetic"}, "notes_on_the_results": {"notes": ["The plasma frequency is 7.38 eV along b, 6.78 at 5° from c and 4.06 at 5° from the normal to the bc plane, with a root mean square of 6.24.", "The resistivity times λ is 4.98 × 10⁻¹⁶ Ω m² along b, 5.80 at 4° from c and 12.8 at 4° from the normal to the bc plane, with a harmonic mean of 6.65.", "The mean plasma frequency is 4.35 eV for the majority spin and 4.48 eV for the minority spin, which add in squares. In these sums the two spins have 0.35 and 0.58 states per eV and atom, with root-mean-square velocities of 5.31 and 4.24 × 10⁵ m/s. With one relaxation time, the current's spin polarisation is 3%, in favour of the minority spin."]}, "run_times": {"this_property": ["r²SCAN single point with band energies, 4 runs (4 atoms, 4,704 k-points, spin-polarised): from 29 s (bands at 516 k-points) to 47 s (bands at 515 k-points) on 16 vCPUs (AMD EPYC), summing to 2.4 min.", "BoltzTraP2, band interpolation and Boltzmann transport, 2 runs (4 atoms, 13 bands): 21 s (396 irreducible k-points) and 26 s (1,031 irreducible k-points) on 4 vCPUs (AMD EPYC).", "Together these used 42 vCPU-minutes."]}}